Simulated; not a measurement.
{"property": "capture of carriers at a defect's level", "host": "α-quartz SiO₂", "formula": "SiO2", "space_group": "P3_221", "defect": "Al on a site of Si next to Mg on a site of Si", "symbol": "Al_Si–Mg_Si", "level": "(-2/-3)", "method": "Every value is calculated by DFT, and not measured, in our plane-wave PAW DFT code. Each is under its method's name: the screened hybrid HSE06; DD-r²SCAN, which is r²SCAN with a share of 1/ε∞ = 0.417 of unscreened exact exchange; the middle-range hybrid HISS; or plain r²SCAN, whose gap is too narrow. The cell has 144 sites, on r²SCAN's lattice, with one mean-value k-point and smooth cutoffs centred on 510 eV (HSE06 and HISS) and 540 eV (DD-r²SCAN and r²SCAN). Each charge's start came from a search of many sites, shapes and spins in r²SCAN and HSE06, on an earlier build. HSE06 relaxed those starts. To find two states that a downhill path joins, one charge's structure is then given the other charge and relaxed. Each method relaxed both states at those spins, and followed each along the line through the minima, with closed shells kept unpolarised. Lower electronic states were searched for at both minima's structures, and not at the other points. The points take a looser SCF tolerance than the default, which moved a test's energy by under 0.2 meV. Where the carrier leaves its orbital on the defect, the difference of the two curves is extended as a straight line. Levels have Kumagai and Oba's correction (Phys. Rev. B 89, 195205), and count from that method's own band edges. The ions beyond the cell are added, as a second vibration that a point charge displaces, to the relaxation energies, Huang–Rhys factors, light, barriers and cross-sections. Cross-sections follow Alkauskas, Yan and Van de Walle (Phys. Rev. B 90, 075202), on each method's anharmonic curves. All take HSE06's electron–phonon coupling with the bands within 26 meV of the edge, uncorrected for the cell's charge, and a point charge's Sommerfeld factor at HSE06's harmonic mean mass. That analysis is by our own code. There is no spin–orbit coupling, dispersion term, vibrational entropy or narrowing of the gap by vibrations.", "lab_check": {"result": "This kind missed most of the marks that were set before it was compared with measurements. Only its levels passed. The figures are HSE06's, mostly for Si, Ge and GaN, and no gate oxide or silicon nitride was checked.", "levels": "Passed in HSE06 and DD-r²SCAN, and missed in the other two. 55 of 57 were found, and missed by 0.13 eV on average (10% of the gap), and by up to 0.67. DD-r²SCAN's missed by 0.13, HISS's by 0.18 and r²SCAN's by 0.28. Differences within a host missed by 0.14 eV, which is 90% of their mean size, though those over 0.2 eV had the right sign in 93% of pairs. The only three in oxides (Ga₂O₃ and ZnO) were all about 0.4 eV too shallow (34 to 71% of their depth). HSE06's gaps of GaN and AlN are 8% too narrow, and the other hybrids' 5 to 16% too wide. Oxides' gaps may be further off.", "relaxation_energies": "Missed. 20 were too large by 0.17 eV on average (53% of the measured mean), as an offset and not a factor, and the other hybrids' were larger still. In GaN about 0.07 eV of that comes from how the measured ones are defined. Changes within a host were good to 28%, and those over 0.1 eV had the right sign in 96% of pairs. Ten phonon energies were 37% too low, largely as they leave out the ions beyond the cell.", "light": "Missed. All 16 energies were too low, by 0.45 eV on average (17%; DD-r²SCAN's missed by 12% and HISS's by 11%) and by up to 1.3 in ZnO, though changes over 0.2 eV within a host all had the right sign. Ten widths in GaN were within 11% on average, but their order was unreliable.", "cross_sections": "Missed badly. 30 of 44 got a value. The 16 that release under three times their relaxation energy were off by a median factor of 10, and by up to 10⁵. The other 14 were off by a median factor of about 6,000, and by up to 10¹⁰ or more, nearly all too low, as were all 7 at attractive centres.", "barriers": "Missed. The cross-sections' own had a value for only 11, which missed by 0.02 eV on average, or as much as their size. Of the 16 classical barriers on the curves, 8 were under 0.1 eV, and the rest were 0.12 to 2.3 eV. So a high barrier or a small cross-section here doesn't show that the real capture is slow."}, "known_error": "A random sample, of 69 levels of 25 defects, was repeated in HSE06 in a cell about twice as large, at one k-point. In gaps over 2 eV the levels moved by 0.3% of the gap on average, the relaxation energies by 1.5% of their mean and the barriers by 5% of theirs. In narrower gaps those were 1.3%, 7% and 27%, the last mostly in a few cases. Cross-sections typically moved under twofold, but at worst by over 10⁵ (in Ge). By the later, fuller set of those repeats, about one in nine distances between the minima, and one in seven Huang–Rhys factors, moved by 10% or more. Searching 26 crossings in all coordinates changed their barriers by about 20% of their mean, and lowered 5 by over 0.1 eV. In a small cell, VASP's HSE06 repeated 172 sums of the two relaxation energies to 0.3% of their mean in the wider gaps, and to 0.5% in the narrower. In one more it ended in another electronic state, and was 55% higher. A barrier that rests on an extended curve is rough. Searching 61 defects again, with three times the random moves, found a lower state at 7 of their 183 stable charges (4%).", "definitions": "Q is the mass-weighted distance along the straight line from the higher charge's minimum (x = 0) to the lower's (x = 1). A charge's relaxation energy is its energy at the other's structure above its own minimum. Its phonon energy is from the cell's curvature along Q about that minimum, and its Huang–Rhys factor counts the phonons in its relaxation. A barrier on the curves is the least classical energy at which the two states meet, with the carrier at its band's edge. Tunnelling or a crossing off the line can make a real activation energy far lower, and a repulsive centre's field adds to it. Marcus's is (released − λ)²/4λ, for the mean relaxation energy λ, where the two are within twofold. A capture is inverted if it releases more than the final charge's relaxation energy. Light's energies are vertical ones, between the level and that band's edge. They're given where they lie in the gap and both charges keep the carrier on the defect, and don't show that it glows. A width is at half height, for a Gaussian. It takes one vibration along the line for all those in the cell, and so is narrower than they would give wherever soft and stiff ones both take part. A cross-section is for direct capture by many phonons alone, into one final structure, and is the coefficient over √(3kT/m), with the density-of-states mass. It leaves out capture through excited or hydrogen-like states, other vibrations, Auger capture and light, so a real one can be far larger. The carrier is taken to be in its band, though many oxides trap holes by themselves. A host's atom between the sites, with an empty site beside it, has sometimes just swung aside by about 1 Å, with its bonds whole. A small v is a vacancy.", "notes_with_values_in_HSE06_unless_they_name_another_method": ["Some of these results are doubtful; see the notes after them."], "band_gap_eV": {"HSE06": 7.82, "DD-r²SCAN": 10.58, "HISS": 8.97, "r²SCAN": 6.61}, "level_above_valence_band_eV": {"HSE06": 4.48, "DD-r²SCAN": 6.47, "HISS": 5.27, "r²SCAN": 3.55}, "distance_between_the_minima_u½Å": {"HSE06": 2.14, "DD-r²SCAN": 2.17, "HISS": 2.2, "r²SCAN": 2.12}, "longest_move_of_an_atom_Å": {"HSE06": 0.24, "DD-r²SCAN": 0.23, "HISS": 0.24, "r²SCAN": 0.23}, "part_of_each_relaxation_energy_from_ions_beyond_the_cell_eV": 0.33, "states": [{"charge": -2, "net_spin_μB": 1, "structure_in_HSE06": "One Si lies between the sites, with 4 O at 1.61 to 1.63 Å. One Al lies on a 4-fold site of Si, with 4 O at 1.72 to 1.79 Å. One Mg lies on a 4-fold site of Si, with 4 O at 1.86 to 2.04 Å. A 4-fold site of Si is empty, 1.39 Å from the Si, 4.26 Å from the Al and 4.44 Å from the Mg.", "relaxation_energy_eV": {"HSE06": 1.31, "DD-r²SCAN": 1.4, "HISS": 1.4, "r²SCAN": 0.96}, "phonon_energy_meV": {"HSE06": 41, "DD-r²SCAN": 42, "HISS": 42, "r²SCAN": 39}, "Huang_Rhys_factor": {"HSE06": 27.0, "DD-r²SCAN": 28.0, "HISS": 28.0, "r²SCAN": 19.0}}, {"charge": -3, "net_spin_μB": 0, "structure_in_HSE06": "One Si lies between the sites, with 4 O at 1.61 to 1.65 Å. One Al lies on a 4-fold site of Si, with 4 O at 1.72 to 1.78 Å. One Mg lies on a 4-fold site of Si, with 4 O at 1.86 to 2.03 Å. A 4-fold site of Si is empty, 1.35 Å from the Si, 4.23 Å from the Al and 4.42 Å from the Mg.", "relaxation_energy_eV": {"HSE06": 1.38, "DD-r²SCAN": 1.46, "HISS": 1.46, "r²SCAN": 1.31}, "phonon_energy_meV": {"HSE06": 46, "DD-r²SCAN": 46, "HISS": 45, "r²SCAN": 45}, "Huang_Rhys_factor": {"HSE06": 25.0, "DD-r²SCAN": 27.0, "HISS": 27.0, "r²SCAN": 24.0}}], "electron_capture": {"reaction": "Al_Si–Mg_Si(-2) + e⁻ → Al_Si–Mg_Si(-3)", "centre": "repulsive", "energy_released_eV": {"HSE06": 3.35, "DD-r²SCAN": 4.11, "HISS": 3.7, "r²SCAN": 3.06}, "Marcus's_barrier_eV": {"HSE06": 0.75, "DD-r²SCAN": 1.25, "HISS": 0.91, "r²SCAN": 0.81}, "emitted_light_eV": {"HSE06": 1.97, "DD-r²SCAN": 2.65, "HISS": 2.25, "r²SCAN": 1.75}, "its_width_at_0_K_eV": {"HSE06": 0.69, "DD-r²SCAN": 0.71, "HISS": 0.7, "r²SCAN": 0.68}, "absorbed_light_that_frees_the_carrier_eV": {"HSE06": 4.65, "DD-r²SCAN": 5.52, "HISS": 5.1, "r²SCAN": 4.02}, "doubts_on_the_cross_section": "A point charge overstates the repulsion of so heavy or weakly screened a carrier.", "direct_multiphonon_cross_section_at_300_K_cm²": {"HSE06": "under 1e-24", "DD-r²SCAN": "under 1e-24", "HISS": "under 1e-24", "r²SCAN": "under 1e-24"}, "in_HSE06": {"coupling_eV_per_u½Å": 0.015, "coupling_taken_at": "Al_Si–Mg_Si(-3)", "Sommerfeld_factor_at_300_K": 1.3e-08}}, "hole_capture": {"reaction": "Al_Si–Mg_Si(-3) + h⁺ → Al_Si–Mg_Si(-2)", "centre": "attractive", "energy_released_eV": {"HSE06": 4.48, "DD-r²SCAN": 6.47, "HISS": 5.27, "r²SCAN": 3.55}, "barrier_rests_on_an_extended_curve_in": "HSE06, DD-r²SCAN and HISS", "barrier_on_the_curves_eV": {"HSE06": "2.2 to over 2.5, by where the extension begins", "DD-r²SCAN": "over 2.5", "HISS": "over 2.5", "r²SCAN": "not found, as too few points count"}, "Marcus's_barrier_eV": {"HSE06": 1.83, "DD-r²SCAN": "over 2.5", "HISS": "over 2.5", "r²SCAN": 1.28}, "emitted_light_eV": {"HSE06": 3.17, "DD-r²SCAN": 5.06, "HISS": 3.87, "r²SCAN": 2.58}, "its_width_at_0_K_eV": {"HSE06": 0.66, "DD-r²SCAN": 0.7, "HISS": 0.69, "r²SCAN": 0.55}, "absorbed_light_that_frees_the_carrier_eV": {"HSE06": 5.85, "DD-r²SCAN": 7.93, "HISS": 6.73, "r²SCAN": 4.86}, "doubts_on_the_cross_section": "An attractive centre often captures much faster through its hydrogen-like states.", "direct_multiphonon_cross_section_at_300_K_cm²": {"DD-r²SCAN": "under 1e-24", "HISS": "under 1e-24"}, "in_HSE06": {"coupling_eV_per_u½Å": 0.0056, "coupling_taken_at": "Al_Si–Mg_Si(-2)", "Sommerfeld_factor_at_300_K": 190.0}}, "agreement_between_methods": {"the_level_lies": {"in the gap's upper half": "HSE06, DD-r²SCAN, HISS and r²SCAN"}, "the_lower_barrier_on_the_curves_is": {"the electron's": "DD-r²SCAN and HISS"}, "the_electron's_capture_is": {"inverted": "HSE06, DD-r²SCAN, HISS and r²SCAN"}, "the_hole's_capture_is": {"inverted": "HSE06, DD-r²SCAN, HISS and r²SCAN"}, "range_of_λ_among_the_hybrids_as_percent_of_its_mean": 6}, "atoms_in_HSE06": {"orbital_that_takes_the_carrier": "By Löwdin's projections at x = 0.5 and one k-point, which can make like atoms differ, it has 86% on O8 (mostly p), and 0% on the half of the atoms that is furthest from the defect.", "bonds_and_near_distances_that_change_most_Å_from_-2_to_-3": ["O8–Si2 1.651 → 1.532", "Si2–O13 1.605 → 1.671", "Si2–O12 1.608 → 1.666", "Si2–O14 1.596 → 1.651", "O14–Si3 1.622 → 1.591", "O12–Si4 1.613 → 1.584"], "columns": "atom | place at x = 0, in Å from the defect's middle | move to x = 1, in Å | moments at x = 0 and 1, in μB | Bader charges likewise", "nearest_atoms": ["Si1 | 0.49 0.57 -0.63 | 0.02 0.02 -0.02 | 0.00 0.00 | 3.33 3.34", "Al1 | -2.15 -0.65 0.16 | 0.03 0.01 -0.01 | 0.00 0.00 | 2.59 2.59", "Mg1 | 0.41 -1.18 2.04 | 0.01 0.01 -0.02 | 0.00 0.00 | 1.75 1.75", "O1 | 0.21 0.00 -2.12 | -0.06 -0.05 0.04 | 0.00 0.00 | -1.68 -1.68", "O2 | 2.04 0.42 -0.18 | 0.00 0.00 0.03 | 0.00 0.00 | -1.68 -1.68", "O3 | 0.15 2.15 -0.66 | -0.02 0.01 0.03 | 0.00 0.00 | -1.67 -1.68", "O4 | -0.42 -0.27 0.42 | 0.02 0.02 0.01 | 0.00 0.00 | -1.70 -1.70", "O5 | -3.12 -1.09 1.52 | 0.01 0.01 -0.02 | 0.00 0.00 | -1.68 -1.68", "O6 | -2.72 0.84 -0.49 | 0.01 0.00 -0.01 | 0.00 0.00 | -1.68 -1.68", "O7 | -2.20 -1.91 -1.02 | 0.03 0.00 0.00 | 0.00 0.00 | -1.68 -1.68", "O8 | 2.24 1.84 -2.86 | -0.12 -0.09 0.01 | 0.88 0.00 | -0.86 -1.61", "O9 | -0.64 -2.66 2.43 | 0.00 0.02 0.01 | 0.00 0.00 | -1.66 -1.66", "O10 | 0.28 0.12 3.38 | 0.03 0.00 -0.01 | 0.00 0.00 | -1.66 -1.66", "O11 | 2.15 -1.65 1.50 | 0.01 -0.02 -0.01 | 0.00 0.00 | -1.66 -1.66", "Si2 | 2.73 3.32 -3.42 | -0.10 -0.20 0.07 | 0.05 0.00 | 3.33 3.30", "O12 | 2.77 4.38 -2.21 | -0.04 -0.05 0.00 | 0.01 0.00 | -1.67 -1.68", "O13 | 1.64 3.75 -4.51 | 0.05 0.08 -0.02 | 0.04 0.00 | -1.66 -1.68", "O14 | 4.19 3.16 -4.05 | -0.05 -0.05 0.04 | 0.01 0.00 | -1.68 -1.69", "Si3 | 5.20 3.52 -5.27 | -0.08 -0.03 0.06 | 0.00 0.00 | 3.35 3.35", "Si4 | 3.67 5.52 -1.52 | -0.04 -0.06 -0.04 | 0.00 0.00 | 3.35 3.34"]}, "curves_in_HSE06": {"columns": "x | Q in u½Å | the cell's energy in eV above its own minimum, of Al_Si–Mg_Si(-2) | of Al_Si–Mg_Si(-3). Brackets mark a point that the curve leaves out, as one charge's electrons are changing their state there or before it, and a dash one that wasn't obtained.", "points": ["-1.79 | -3.83 | 2.594 | 6.746", "-1.30 | -2.77 | 1.391 | 4.786", "-0.83 | -1.78 | 0.588 | 3.193", "-0.39 | -0.83 | 0.131 | 1.923", "0.00 | 0.00 | 0.000 | 1.045", "0.25 | 0.53 | 0.058 | 0.604", "0.50 | 1.07 | 0.237 | 0.276", "0.75 | 1.60 | 0.544 | 0.071", "1.00 | 2.14 | 0.975 | 0.000", "1.35 | 2.90 | (1.675) | 0.150", "1.70 | 3.64 | (2.413) | 0.610", "2.05 | 4.40 | – | 1.409", "2.42 | 5.17 | – | 2.609"]}, "host_crystal": {"primitive_cell_Å": ["4.9192 0.0000 0.0000", "-2.4596 4.2602 0.0000", "0.0000 0.0000 5.4160"], "supercell_matrix": [[-2, 1, 0], [-2, -3, 0], [2, 1, 2]], "nearest_image_Å": 13, "means_over_directions_in_r²SCAN": {"optical_permittivity": 2.4, "static_permittivity": 4.5, "mean_longitudinal_optical_phonon_meV": 124}, "masses_of_one_band_and_valley_in_HSE06": {"electron": {"density_of_states": 0.49, "harmonic_mean": 0.49}, "hole": {"density_of_states": 4.2, "harmonic_mean": 3.0}}}, "notes_on_the_results": {"notes_with_values_in_HSE06_unless_they_name_another_method": ["This Al_Si–Mg_Si(-2) lies 0.43 eV above the lowest that was found at that charge, and so is metastable. The level between the two charges' lowest states is at 4.91 eV from the valence band's edge.", "In the search for starts this pair at -2 and -3 lay above its separated parts at every Fermi level, so there it isn't bound, and would last only while they can't move.", "In HSE06, DD-r²SCAN, HISS and r²SCAN the charge correction of Al_Si–Mg_Si(-3) is large or fits poorly, so the level is less sure.", "In HSE06 the range of the hole's barrier includes an extension from a point at which two orbitals seem to mix, which tends to be too high.", "A level that involves a strongly relaxed state can depend on the cell. "]}, "run_times": ["HSE06 relaxation and search for lower electronic states in our DFT code, 4 runs (144 atoms): 17 to 42 s each on one H100.", "HSE06 in our DFT code: both charges' relaxations, the points of both curves, and the searches for lower electronic states (144 atoms): 170 s on one H100.", "HSE06 relaxation of the perfect supercell, and band edges in the primitive cell, in our DFT code (144 atoms): 15 s on one H200.", "HSE06 electron–phonon couplings with the band edges in our DFT code (144 atoms): 127 s on one H100.", "DD-r²SCAN in our DFT code: both charges' relaxations, the points of both curves, and the searches for lower electronic states (144 atoms): 278 s on one H100.", "DD-r²SCAN relaxation of the perfect supercell, and band edges in the primitive cell, in our DFT code (144 atoms): 14 s on one H200.", "HISS in our DFT code: both charges' relaxations, the points of both curves, and the searches for lower electronic states (144 atoms): 241 s on one H100.", "HISS relaxation of the perfect supercell, and band edges in the primitive cell, in our DFT code (144 atoms): 24 s on one H200.", "r²SCAN in our DFT code: both charges' relaxations, the points of both curves, and the searches for lower electronic states (144 atoms): 867 s on 32 vCPUs (AMD EPYC 9755).", "r²SCAN relaxation of the perfect supercell, and band edges in the primitive cell, in our DFT code (144 atoms): 10 s on 32 vCPUs (AMD EPYC)."]}